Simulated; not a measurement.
{"formula": "EuMgAg5", "space_group": "I-4m2", "property": "plasma frequency and Fermi velocity", "method": {"name": "r²SCAN", "program": "The DFT code and BoltzTraP2 26.3.1", "known_error": "In our tests on 28 metals, its plasma frequencies missed the measured ones by 13% in the median and were mostly too high, most of all in the magnets Fe and FeSn, at 1.7 and 2.6 times the measured."}, "notes": ["BoltzTraP2 interpolated the bands from 943 irreducible k-points. The sums over the Fermi surface are at 300 K, without spin–orbit coupling. The plasma frequency is Drude's, unscreened. All electrons are taken to have one mean free path λ, which isn't calculated. Correlations that make electrons heavier are left out.", "These are the figures of the magnetic order that is given, and can change much with that order.", "The remaining notes are on the crystal's structure and ground state.", "r²SCAN puts Eu's filled 4f levels too high, which narrows the gap of a compound of divalent Eu or closes it, and its volume can be 5% too small.", "r²SCAN can choose the wrong magnetic order in a metal."], "caution": "The crystal's structure or ground state is in some doubt; see the notes after the results.", "structure": {"cell": {"a": 7.21, "c": 5.452}, "sites": [["Eu", "2a", 0, 0, 0], ["Mg", "2c", 0, 0.5, 0.25], ["Ag", "2d", 0, 0.5, 0.75], ["Ag", "8g", 0.3059, 0.3059, 0]], "relaxed_in": "r²SCAN", "starting_structure": "a calculated one, made by putting other elements into a structure from the Materials Project or the Crystallography Open Database and relaxing it with the learned potential PET-OMat"}, "values": {"plasma_frequency_eV": 4.64, "rms_fermi_velocity_1e5_m_per_s": 6.2, "resistivity_times_mean_free_path_1e-16_ohm_m2": 15.8, "lowest_plasma_frequency_eV": 4.38, "highest_plasma_frequency_eV": 4.76, "resistivity_times_mean_free_path_along_best_axis_1e-16_ohm_m2": 15.5, "resistivity_times_mean_free_path_along_worst_axis_1e-16_ohm_m2": 16.6, "spin_polarisation_of_current_percent": -24}, "ground_state": {"method": "r²SCAN", "program": "dft", "energy_above_hull_meV_per_atom": 0, "magnetic_order": "ferromagnetic", "kind_of_order_is_decided_in_this_method": false}, "notes_on_the_results": {"notes": ["The plasma frequency is 4.76 eV in the ab plane and 4.38 along c, with a root mean square of 4.64.", "The resistivity times λ is 15.5 × 10⁻¹⁶ Ω m² in the ab plane and 16.6 along c, with a harmonic mean of 15.8.", "The mean plasma frequency is 2.86 eV for the majority spin and 3.65 eV for the minority spin, which add in squares. In these sums the two spins have 0.25 and 0.18 states per eV and atom, with root-mean-square velocities of 5.01 and 7.55 × 10⁵ m/s. With one relaxation time, the current's spin polarisation is 24%, in favour of the minority spin.", "The remaining notes are on the crystal's structure and ground state.", "The magnetic order is undecided, since the lowest states are too close to rank with confidence."]}, "run_times": {"this_property": ["r²SCAN single point with band energies, 8 runs (7 atoms, 640 k-points, spin-polarised): from 10 s (bands at 60 k-points) to 3.7 min (bands at 471 k-points) on 16 vCPUs, summing to 14 min.", "BoltzTraP2, band interpolation and Boltzmann transport, 4 runs (7 atoms, 18 bands): from 18 s (60 irreducible k-points) to 26 s (351 irreducible k-points) on 4 vCPUs (AMD EPYC), summing to 95 s.", "Together these used 4.0 vCPU-hours."]}}